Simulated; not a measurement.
{"formula": "Tb2O3", "space_group": "C2/m", "property": "electronic permittivity and Born charges", "method": {"name": "HSE06 perturbation theory, with the ions held, on the structure from r²SCAN", "program": "our DFT code", "known_error": "In our tests of HSE06 on 19 crystals without moments, the electronic permittivity was typically 2% from the measured one, and at worst 35% too low, but no tested crystal had 4f in the core."}, "notes": ["The indices and the reflectance, at normal incidence, hold well below the gap and above the vibrations, and the polarisability is by Clausius and Mossotti's relation. A single permittivity is a mean over directions, and the single index and the reflectance follow from the mean electronic permittivity. The principal indices are listed lowest first, and the birefringence is their spread.", "Tensors have x along a and y in the plane of a and b, and a Born tensor is that of the atom at its site's listed position, with a row for each direction of the field. An element's sites are numbered in the structure's order.", "The structure's stability wasn't tested in HSE06.", "The remaining notes are on the crystal's structure and ground state.", "A real form can lie above another if it is made at high pressure or temperature. DFT can also misrank two forms, as r²SCAN puts rutile above anatase, and hcp Co above bcc.", "Tb is calculated as trivalent, with its 4f electrons held in the core, so their moment and levels are left out. Its PAW file is pslibrary's, regenerated with an added f projector that was set by agreement with VASP.", "Tb's filled 4f level can really lie above the anions' bands, and narrow the gap greatly.", "The gap in r²SCAN is usually too narrow, unless a real 4f level lies inside it."], "caution": "Some of these results are doubtful; see the notes after them.", "structure": {"cell": {"a": 13.984, "b": 3.515, "c": 8.656, "beta": 100.03}, "sites": [["Tb", "4i", 0.135, 0, 0.4872], ["Tb", "4i", 0.1906, 0, 0.1374], ["Tb", "4i", 0.4668, 0, 0.1872], ["O", "2a", 0, 0, 0], ["O", "4i", 0.0282, 0, 0.6562], ["O", "4i", 0.2946, 0, 0.3759], ["O", "4i", 0.3251, 0, 0.0294], ["O", "4i", 0.3718, 0, 0.7171]], "relaxed_in": "r²SCAN", "starting_structure": "a measured one from the Crystallography Open Database"}, "values": {"electronic_permittivity": 3.92, "refractive_index": 1.98, "principal_refractive_indices": [1.954, 1.991, 1.992], "birefringence": 0.038, "reflectance_below_the_gap": 0.108, "electronic_polarisability_Å3_per_formula_unit": 8.22, "electronic_permittivity_tensor": [[3.82, 0, 0.02], [0, 3.97, 0], [0.02, 0, 3.96]], "born_charges_e": [{"site": "Tb1", "mean": 3.74, "tensor": [[3.67, 0, 0.04], [0, 3.77, 0], [-0.01, 0, 3.76]]}, {"site": "Tb2", "mean": 3.73, "tensor": [[3.55, 0, -0.23], [0, 3.66, 0], [-0.19, 0, 3.99]]}, {"site": "Tb3", "mean": 3.81, "tensor": [[3.67, 0, 0.35], [0, 4.01, 0], [0.34, 0, 3.75]]}, {"site": "O1", "mean": -2.51, "tensor": [[-2.22, 0, 0.03], [0, -2.75, 0], [0.09, 0, -2.54]]}, {"site": "O2", "mean": -2.51, "tensor": [[-2.38, 0, 0.34], [0, -2.58, 0], [0.3, 0, -2.56]]}, {"site": "O3", "mean": -2.48, "tensor": [[-2.32, 0, -0.41], [0, -2.47, 0], [-0.45, 0, -2.66]]}, {"site": "O4", "mean": -2.51, "tensor": [[-2.75, 0, -0.06], [0, -2.3, 0], [-0.03, 0, -2.49]]}, {"site": "O5", "mean": -2.52, "tensor": [[-2.34, 0, -0.04], [0, -2.71, 0], [-0.01, 0, -2.51]]}]}, "measured": ["Measured on Tb2O3 (cubic C-type, Ia-3): electronic permittivity 4.5.", "Measured on Tb2O3 (Ia-3): refractive index 1.964 (at 589 nm, only one index listed)."], "ground_state": {"method": "r²SCAN", "program": "our DFT code", "energy_above_hull_meV_per_atom": 23, "magnetic_order_without_4f_moments": "none"}, "notes_on_the_results": {"notes": ["The field's k-mesh was a little too coarse. So HSE06's response is corrected by two thirds of the change that r²SCAN shows from that mesh to a converged one, since HSE06's electronic permittivity changed by about that share in our tests. Uncorrected, the mean electronic permittivity is 3.88.", "The remaining notes are on the crystal's structure and ground state.", "The crystal lies 23 meV per atom above another structure of this formula, a measured one (COD 1537837) in space group Ia-3."]}, "run_times": {"this_property": ["Our DFT code, HSE06 single point (15 atoms, 15 k-points): 26 s on 16 vCPUs (Intel Xeon).", "Our DFT code, HSE06 DFPT permittivity and Born charges with their ground state (15 atoms, 15 k-points): 8.6 min on 16 vCPUs (Intel Xeon).", "Our DFT code, r²SCAN DFPT permittivity and Born charges with their ground state (15 atoms, 15 k-points): 96 s on 4 vCPUs (Intel Xeon).", "Our DFT code, r²SCAN DFPT permittivity and Born charges with their ground state (15 atoms, 60 k-points, 80-point k-mesh for the field's response in a reduced basis, 192-point k-mesh for the sum of the electric susceptibility): 2.8 min on 16 vCPUs (Intel Xeon).", "Together these used 3.3 vCPU-hours."]}}